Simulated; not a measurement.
{"formula": "Ca2Al2O5", "space_group": "Ima2", "property": "electric field gradients and quadrupole couplings", "method": {"name": "r²SCAN", "program": "dft", "known_error": "In our tests on 74 crystals, 83 quadrupole couplings of various elements lay typically 10% from the measured ones, and within 25% four times in five, though small ones can be far off."}, "notes": ["The gradients are for atoms at rest. Vzz is the tensor's principal value of largest size. A coupling is the size of eQVzz/h, for the isotope's tabulated quadrupole moment Q (Stone, IAEA, INDC(NDS)-0833, 2021). A site's number counts its element's sites in the structure's order.", "The remaining notes are on the crystal's structure and ground state.", "The measured crystal that matches it was made under high pressure, and may be only metastable at normal pressure.", "The gap in r²SCAN is typically 20 to 30% too narrow, by our tests."], "caution": "Some of these results are doubtful; see the notes after them.", "structure": {"cell": {"a": 14.376, "b": 5.403, "c": 5.227}, "sites": [["Ca", "8c", 0.1073, 0.0245, 0], ["Al", "4a", 0, 0, 0.4937], ["Al", "4b", 0.25, 0.5745, 0.043], ["O", "4b", 0.25, 0.6364, 0.3795], ["O", "8c", 0.0103, 0.7477, 0.2448], ["O", "8c", 0.1412, 0.0561, 0.4794]], "relaxed_in": "r²SCAN", "starting_structure": "a measured one from the Crystallography Open Database"}, "values": {"sites": {"Ca": {"Vzz_1e21_V_per_m2": 2.27, "asymmetry": 0.19, "isotope": "43Ca", "quadrupole_coupling_size_MHz": 2.24, "highest_NQR_line_MHz": 0.477}, "Al1": {"Vzz_1e21_V_per_m2": 2.86, "asymmetry": 0.16, "Vzz_axis": "towards a neighbouring O", "isotope": "27Al", "quadrupole_coupling_size_MHz": 10.1, "highest_NQR_line_MHz": 3.03}, "Al2": {"Vzz_1e21_V_per_m2": -2.93, "asymmetry": 0.25, "Vzz_axis": "along a", "isotope": "27Al", "quadrupole_coupling_size_MHz": 10.4, "highest_NQR_line_MHz": 3.08}, "O1": {"Vzz_1e21_V_per_m2": 3.33, "asymmetry": 0.93, "isotope": "17O", "quadrupole_coupling_size_MHz": 2.06, "highest_NQR_line_MHz": 0.552}, "O2": {"Vzz_1e21_V_per_m2": 4.38, "asymmetry": 0.18, "isotope": "17O", "quadrupole_coupling_size_MHz": 2.71, "highest_NQR_line_MHz": 0.807}, "O3": {"Vzz_1e21_V_per_m2": 4.13, "asymmetry": 0.39, "isotope": "17O", "quadrupole_coupling_size_MHz": 2.55, "highest_NQR_line_MHz": 0.745}}}, "ground_state": {"method": "r²SCAN", "program": "dft", "energy_above_hull_meV_per_atom": 0, "magnetic_order": "none"}, "notes_on_the_results": {"notes": ["By Löwdin's projections, Al1's p orbital along the axis of Vzz holds 0.43 electrons, and the two across it 0.46 each on average; Al2's p orbital along the axis of Vzz holds 0.45 electrons, and the two across it 0.41 each on average. These counts move charge from anions to cations, so they compare only between sites with like neighbours, and to about 0.03 electron. So small an imbalance says little about the gradient.", "Where the asymmetry is near 1, Vzz's sign and axis say little."]}, "run_times": {"this_property": ["r²SCAN single point with electric field gradients (18 atoms, 200 k-points): 10 s on 4 vCPUs (AMD EPYC).", "r²SCAN single point (18 atoms, 200 k-points): 19 s on 4 vCPUs (AMD EPYC).", "Together these used 1.9 vCPU-minutes."]}}